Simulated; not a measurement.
{"formula": "KAgPuBr5", "space_group": "C2/c", "property": "magnetic ground state among collinear orders", "method": {"name": "r²SCAN+rVV10", "program": "dft", "known_error": "On compounds of Ce, Yb and the actinides in our tests, it told rightly whether a magnet has a net moment or is an antiferromagnet in 29 of 41, and gave moments to 30 of 43 that have no magnetic order."}, "notes": ["The moments are spins alone, and a site's is that within a sphere whose radius is about 0.4 of its atom's shortest bond.", "The values with spin–orbit coupling rest on a further run, with no atom moved and the spins started along c. All the others leave it out. A small change in an actinide's spin doesn't show that the coupling matters little.", "A partly filled 5f shell has several states in r²SCAN, and a calculation can end in one that is up to 0.1 eV per atom above the lowest, with another gap and another ranking of the magnetic orders.", "The moments on plutonium are the spins alone, without the orbital moment, which opposes the spin and is usually as large or larger. The real moments on plutonium, and their order, may be quite different, or they may vanish. With five 5f electrons plutonium's real moment is about 1 μB at most, and with six it is zero, so a larger spin here doesn't mean a larger real moment.", "r²SCAN puts the filled 5f levels of plutonium too high and the empty ones too low, so the real gap may be much wider than r²SCAN's, as it was by 1.5 to 2 eV in our tests of three dioxides.", "With spin–orbit coupling a gap in r²SCAN+rVV10 is usually too narrow, so it needn't be nearer the real one than the gap without."], "caution": "Some of these results are doubtful; see the notes after them.", "values": {"magnetic_order": "ferromagnetic", "kind_of_order_is_decided_in_this_method": false, "net_moment_μB_per_formula_unit": 5.0, "magnetisation_T": 0.21, "site_moments_μB": {"Pu": 4.8}, "with_spin_orbit": {"sizes_of_spin_moments_μB": {"Pu": 4.64}, "net_spin_moment_μB_per_formula_unit": 4.86}, "without_it_on_the_same_k_points": {"sizes_of_spin_moments_μB": {"Pu": 4.8}, "net_spin_moment_μB_per_formula_unit": 5.0}, "list_of_orders": [{"order": "spins opposed in none of the Pu–Pu pairs at 5.15 Å and all at 7.72 Å", "energy_meV_per_magnetic_atom": -0.3}, {"order": "spins opposed in none of the Pu–Pu pairs at 5.15 Å and half at 7.72 Å", "energy_meV_per_magnetic_atom": -0.2}, {"order": "parallel spins", "energy_meV_per_magnetic_atom": 0}, {"order": "spins opposed in half of the Pu–Pu pairs at 5.15 Å and all at 7.72 Å", "energy_meV_per_magnetic_atom": 0.1}, {"order": "spins opposed in all of the Pu–Pu pairs at 5.15 Å and none at 7.72 Å", "energy_meV_per_magnetic_atom": 2.6}]}, "structure": {"cell": {"a": 9.042, "b": 12.508, "c": 10.29, "beta": 109.75}, "sites": [["K", "4e", 0, 0.3728, 0.25], ["Ag", "4e", 0, 0.675, 0.25], ["Pu", "4a", 0, 0, 0], ["Br", "4e", 0, 0.1055, 0.25], ["Br", "8f", 0.1389, 0.1968, 0.6188], ["Br", "8f", 0.1858, 0.4322, 0.9709]], "relaxed_in": "r²SCAN+rVV10", "starting_structure": "a calculated one from the Alexandria database"}, "ground_state": {"method": "r²SCAN+rVV10", "program": "dft", "energy_above_hull_meV_per_atom": 72}, "notes_on_the_results": {"notes": ["By their coarse meshes of k-points, the list's energies can be several meV off.", "The magnetic order is undecided, since the lowest states are too close to rank with confidence. One of them has opposed spins and no net moment, and the values are for another.", "This is the lowest state found from seven collinear starts. The list's distances and energies, per Pu, are from rougher runs with fewer k-points, on the structure relaxed from parallel spins. With the full k-points, and relaxed only where that promised a gain, the best other state lies 0.1 meV per Pu higher. In the rougher runs, an opposed order at +2.9 meV per Pu has a gap in r²SCAN+rVV10 that is 0.08 eV wider than parallel spins'. The list leaves out further states, from +1.6 up."]}}